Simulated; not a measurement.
{"formula": "Na3Sr2TcO6", "space_group": "C2/m", "property": "relaxed structure and formation energy", "method": {"name": "r²SCAN", "program": "dft", "known_error": "On oxides and halides in our tests, it missed measured formation enthalpies by 0.07 eV per atom and volumes by 1% on average. Its competing phases and elements may have used any of our builds. Put on one zero, their energies agreed within 0.13 meV per atom in nine of ten, but about one magnetic run in fifty ended in another state."}, "notes": ["A learned potential took the relaxation's first steps, and DFT finished it. No distortion of lower symmetry was looked for, except any that an order of spins or orbitals brings, so the crystal may be unstable against one.", "The hull is built from a list of measured and predicted phases of these elements, in the same method. Most of those were relaxed by a learned potential and then loosely by DFT, which in a few left the potential's cell as it was.", "In our tests the cohesive energies of 22 transition metals missed by 0.4 eV per atom on average, and a compound carries its elements' errors in proportion.", "The density takes Tc's mass number as 98.", "A label such as Na1 counts that element's sites, in the structure's order.", "The formation energy is relative to bcc Na, fcc Sr (ferromagnetic in r²SCAN, unlike the real metal; the moments lower that metal by about 8 meV per Sr atom), hcp Tc and O₂ molecules.", "Our list of phases has no other structure of this formula, so none was compared.", "Technetium has no stable isotope, so this crystal is radioactive.", "Its gap is called direct or indirect in the zone of the magnetic cell, which is twice as large as the crystal's primitive cell and folds its bands.", "r²SCAN can choose the wrong magnetic order, or give one to a crystal that really has none."], "caution": "Some of these results are doubtful; see the notes after them.", "values": {"formation_energy_eV_per_atom": -2.148, "energy_above_hull_meV_per_atom": 36, "cohesive_energy_eV_per_atom": 4.66, "band_gap_eV": 0.53, "gap_is_direct": false, "least_direct_gap_eV": 0.55, "density_g_per_cm3": 4.34, "volume_Å3_per_atom": 13.97, "magnetic_order": "antiferromagnetic", "kind_of_order_is_decided_in_this_method": false, "net_moment_μB_per_formula_unit": 0.0, "dimensions_of_bonding": 3, "is_polar": false, "nearest_neighbours_Å": {"Tc–O": 1.97, "Na–O": 2.32, "Sr–O": 2.47}, "neighbours": {"Na1": "6 O (4 at 2.40 and 2 at 2.81 Å) [NaO₆ octahedron, uneven bonds, angles 73 to 107°]", "Na2": "6 O (2 at 2.32, 2 at 2.35 and 2 at 2.96 Å) [NaO₆ octahedron, uneven bonds, angles 75 to 102°]", "Sr": "6 O (2 at 2.47 and 4 at 2.48 Å)", "Tc": "6 O (2 at 1.97 and 4 at 2.03 Å) [TcO₆ octahedron]", "O1": "1 Tc at 1.97 Å, 3 Na (2 at 2.32 and 1 at 2.81 Å) and 2 Sr at 2.47 Å", "O2": "1 Tc at 2.03 Å, 3 Na (1 at 2.35, 1 at 2.40 and 1 at 2.96 Å) and 2 Sr at 2.48 Å"}, "shortest_distances_of_other_pairs_Å": {"Na–Na": 3.07, "Na–Tc": 3.27, "Na–Sr": 3.38, "Sr–Sr": 3.41, "Sr–Tc": 3.44}, "lowest_mixture_of_other_formulas": [{"formula": "Na4TcO5", "space_group": "P-1", "share_of_atoms": 0.417, "formation_energy_eV_per_atom": -1.772, "structure_is_by_analogy": true}, {"formula": "SrO", "space_group": "Fm-3m", "share_of_atoms": 0.333, "formation_energy_eV_per_atom": -2.976, "structure_is_from": "the Materials Project"}, {"formula": "Na2TcO3", "space_group": "C2/m", "share_of_atoms": 0.25, "formation_energy_eV_per_atom": -1.815, "structure_is_by_analogy": true}], "energy_above_that_mixture_meV_per_atom": 36}, "structure": {"cell": {"a": 5.924, "b": 10.395, "c": 5.774, "beta": 109.49}, "sites": [["Na", "2a", 0, 0, 0], ["Na", "4g", 0, 0.3526, 0], ["Sr", "4h", 0, 0.169, 0.5], ["Tc", "2d", 0, 0.5, 0.5], ["O", "4i", 0.2915, 0, 0.7031], ["O", "8j", 0.2089, 0.3628, 0.7185]], "relaxed_in": "r²SCAN", "before_relaxation": {"source": "a calculated one from the Alexandria database", "space_group": "C2/m", "cell": {"a": 5.978, "b": 10.512, "c": 5.873, "beta": 109.19}, "sites": [["Na", "2a", 0, 0, 0], ["Na", "4g", 0, 0.3557, 0], ["Sr", "4h", 0, 0.1686, 0.5], ["Tc", "2d", 0, 0.5, 0.5], ["O", "4i", 0.2857, 0, 0.7038], ["O", "8j", 0.2062, 0.3631, 0.7152]]}}, "notes_on_the_results": {"notes": ["Through its 6 O, each Na shares edges with 6 Na, 4 Sr and 2 Tc, and corners with 4 Sr and 2 Tc. Through its 6 O, Sr shares edges with 6 Na, 3 Sr and 3 Tc, and corners with 6 Na. Through its 6 O, Tc shares edges with 6 Na and 6 Sr, and corners with 6 Na.", "The magnetic order is undecided, since the lowest states are too close to rank with confidence.", "The gap depends on the order: in r²SCAN and on the same k-points, another state, with a net moment of 2.0 μB per formula unit, has a gap that is 0.13 eV narrower.", "In its magnetic order, a distortion strains the crystal by up to 0.3% and shifts atoms by up to 0.06 Å, which is averaged out in the structure that is given. Before that averaging, Tc has 6 O (2 at 1.97, 2 at 1.98 and 2 at 2.08 Å).", "Without a U, the gap in r²SCAN of a compound with moments on an open d shell can be several times too narrow."]}, "run_times": {"relaxation_and_ground_state": ["The learned potential PET-MAD, first guess at the structure, which DFT may not use (12 atoms): 11 s on 4 vCPUs (Intel Xeon).", "r²SCAN single point, 2 runs (12 atoms): 12 s (180 k-points, light settings) and 40 s (4×4×4 k-mesh, spin-polarised) on 4 vCPUs (Intel Xeon).", "r²SCAN single point, 12 runs (spin-polarised): from 5 s (12 atoms, 192 k-points, light settings) to 67 s (24 atoms, 140 k-points) on 16 vCPUs, summing to 4.6 min.", "r²SCAN relaxation, 2 runs (spin-polarised, 7 steps): 18 s (24 atoms, 60 k-points) and 29 s (12 atoms, 240 k-points) on 16 vCPUs (AMD EPYC).", "r²SCAN single point with band energies, 2 runs (24 atoms, 140 k-points, spin-polarised): 55 s (bands at 53 k-points) and 1.9 min (bands at 198 k-points) on 16 vCPUs (Intel Xeon).", "Together these used 2.3 vCPU-hours."]}}